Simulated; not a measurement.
{"formula": "PdSeICl", "space_group": "P-1", "property": "Bader charges", "method": {"name": "r²SCAN+rVV10, with Bader's analysis of the density", "program": "our DFT code", "known_error": "In our tests on over 100 crystals, our DFT code's and VASP's mean charges of an element differed by 0.01 e in the median, and by about 0.3 e at most, in perchlorates, where our DFT code's match a calculation with all the electrons."}, "notes": ["A Bader charge is not an oxidation state: in a salt it's usually smaller, and in an alloy it also counts how the atoms share the space.", "Our own script averages the atoms' charges, and gives any maximum of the density on a bond between two like atoms of a non-metal or metalloid to those atoms.", "The values leave out spin–orbit coupling."], "caution": "The crystal's structure or ground state is in some doubt; see the notes after the results.", "values": {"mean_charges_e": {"Pd": 0.4, "Se": 0.07, "I": 0.02, "Cl": -0.49}, "mean_basin_volumes_Å3": {"Pd": 18.1, "Se": 22.7, "I": 39.7, "Cl": 26.3}}, "structure": {"cell": {"a": 4.111, "b": 6.599, "c": 8.778, "alpha": 113.87, "beta": 93.08, "gamma": 98.61}, "sites": [["Pd", "2i", 0.2385, 0.2525, 0.5038], ["Se", "2i", 0.3556, 0.6559, 0.6573], ["I", "2i", 0.2883, 0.2856, 0.0731], ["Cl", "2i", 0.1271, 0.8535, 0.3211]], "relaxed_in": "r²SCAN+rVV10", "starting_structure": "a calculated one, made by putting other elements into a structure from the Materials Project or the Crystallography Open Database and relaxing it with the learned potential PET-OMat"}, "ground_state": {"method": "r²SCAN+rVV10", "program": "our DFT code", "energy_above_hull_meV_per_atom": 31, "magnetic_order": "none"}, "notes_on_the_results": {"notes": ["The remaining notes are on the crystal's structure and ground state.", "The crystal's relaxation moved far from the starting structure.", "In our tests on compounds of Rh, Ir, Pd, Pt or Au with oxygen or a halogen, so narrow a gap in r²SCAN+rVV10 was typically 45 to 65% narrower than HSE06's, which may itself be too wide."]}, "run_times": {"this_property": ["Our DFT code, r²SCAN+rVV10 single point with Bader charges (8 atoms, 200 k-points): 19 s on 16 vCPUs (Intel Xeon)."]}}